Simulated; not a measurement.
{"formula": "Pb2ScPaS6", "space_group": "R3", "property": "refractive index and optical absorption", "method": {"name": "r²SCAN+rVV10 by independent particles, moved to HSE06's gap, without excitons, local fields, phonons or spin–orbit coupling", "program": "dft", "known_error": "In our tests on 54 crystals with direct gaps over 1.2 eV, it missed the refractive index measured below the gap by 3% on average, while Abbe numbers were about a quarter too high, and absorption near the edge was often only half the measured."}, "notes": ["If p, d or f levels of Pb and Pa form a band edge, spin–orbit coupling mixes them, which can brighten a weak or forbidden transition, though not one that parity forbids, and can shrink the spread between polarisations. r²SCAN+rVV10 misplaces the f levels of Pa, so the transitions from or to them are unreliable.", "The onsets share the error of HSE06's gap. In our three tests on gaps that end in an empty f level, HSE06 without spin–orbit coupling lay 0 to 1.1 eV above the measured optical gap.", "Coordinates of k are in the reciprocal axes of the conventional cell.", "The remaining notes are on the crystal's structure and ground state.", "Few compounds of Pa have been made, so a missing competing phase is likelier than usual.", "Without spin–orbit coupling, the gap in r²SCAN+rVV10 of a compound of Pb, Bi or Po can be far wider than the real one, as it is in PbTe and Bi₂Te₃.", "With spin–orbit coupling a gap in r²SCAN+rVV10 is usually too narrow, so it needn't be nearer the real one than the gap without."], "caution": "Some of these results are doubtful; see the notes after them.", "values": {"refractive_index_at_long_wavelengths": 2.77, "electronic_permittivity": 7.65, "refractive_index_at_589_nm": 3.04, "refractive_index_at_589_nm_by_polarisation": {"across c": 3.09, "along c": 2.95}, "birefringence_at_long_wavelengths": 0.103, "birefringence_at_589_nm": 0.132, "abbe_number": null, "onset_of_direct_absorption_at_1_per_μm_eV": 2.76, "onset_above_band_gap_eV": 0.35, "onset_of_direct_absorption_at_10_per_μm_eV": 2.93, "direct_absorption_at_589_nm_per_μm": 0, "efficiency_of_an_ideal_solar_cell_0.5_μm_thick_by_direct_absorption_percent": 7.1}, "structure": {"cell": {"a": 7.06, "c": 17.6}, "sites": [["Pb", "3a", 0, 0, 0], ["Pb", "3a", 0, 0, 0.4978], ["Sc", "3a", 0, 0, 0.2119], ["Pa", "3a", 0, 0, 0.7106], ["S", "9b", 0.0735, 0.3405, 0.2864], ["S", "9b", 0.079, 0.7311, 0.7887]], "relaxed_in": "r²SCAN+rVV10", "starting_structure": "a calculated one from the Alexandria database"}, "ground_state": {"method": "r²SCAN+rVV10", "program": "dft", "energy_above_hull_meV_per_atom": 36, "magnetic_order": "none"}, "notes_on_the_results": {"notes": ["Every transition is moved up by 0.88 eV, which makes the least direct gap 2.66 eV, as in HSE06. The band gap in HSE06 is 2.40 eV, and without phonons nothing is absorbed between the two.", "The transition across r²SCAN+rVV10's least direct gap, at a point near k = (0.25, −0.14, 0.06), is weak: its Kane energy 2|p|²/m is 0.01 eV, as a mean over polarisations (0.01 across c and 0.02 along c). The first transition at that point whose mean Kane energy is 1 eV or more lies 2.07 eV higher.", "Some polarisation reaches 1 per μm at 2.71 eV, and at 2.80 eV all of them do, a spread of 0.10 eV. By axis, it is first reached at 2.80 eV across c and 2.71 eV along c.", "Up to 10 eV, the mean ε₂, smoothed by 0.1 eV, has a peak of 12 at 5.9 eV.", "The mean index rises by 0.3039 from 656 to 486 nm, for an Abbe number of 6.7, which doesn't count, since the crystal absorbs at or near those wavelengths.", "Sunlight (AM1.5G) offers 7.5 mA/cm² above the band gap of 2.40 eV, of which a film 500 nm thick on a mirror, with no reflection at its front, absorbs 3.7 by direct transitions. With only the radiative loss of a perfect absorber with that gap, a film's efficiency would be 7.1%.", "Spin–orbit coupling, which is left out, narrows the least direct gap by 0.22 eV, and may move the onsets by as much."]}, "run_times": {"this_property": ["HSE06 single point with band energies (10 atoms, 50 k-points, bands at 4 k-points): 1.7 min on 16 vCPUs (Intel Xeon).", "r²SCAN+rVV10 single point with independent-particle optics (10 atoms, 4×4×4 k-mesh, 108 bands, k·p interpolation between the k-points): 28 s on 4 vCPUs (AMD EPYC).", "r²SCAN+rVV10 single point with independent-particle optics (10 atoms, 4×4×4 k-mesh, 1 k-point for the optics, 35 empty bands): 23 s on 4 vCPUs (AMD EPYC).", "Together these used 31 vCPU-minutes."]}}